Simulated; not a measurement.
{"formula": "Cu2GeS3", "space_group": "Cc", "property": "the elastic constants, and the bulk, shear and Young's moduli", "method": {"name": "small strains, starting from the crystal as relaxed in AM05", "program": "VASP 6.6.1", "run_in": "AM05", "as_run": ["VASP strained the relaxed crystal, in AM05."], "in_general": "The cell is strained slightly along each independent direction, its atoms are relaxed, and the elastic constants are read from the stresses, in the ground state's own method and magnetic order. The moduli are Hill's means for a dense polycrystal at 0 K. They say how a perfect crystal gives at first, and nothing of when it yields or breaks. Our DFT code, VASP or ABINIT gives the forces and stresses, and our own scripts fit the constants to them. Outside our DFT code they also relax the atoms, and they correct VASP's stress for its cutoff."}, "notes": ["VASP strained the relaxed crystal, in AM05."], "values": {"bulk_modulus_in_GPa": 82, "shear_modulus_in_GPa": 37, "Young's_modulus_in_GPa": 96}, "structure": {"cell": {"a": 6.393, "b": 11.142, "c": 6.427, "beta": 109.12}, "sites": [["Cu", "4a", 0, 0.0838, 0], ["Cu", "4a", 0.0071, 0.2529, 0.5001], ["Ge", "4a", 0.0213, 0.412, 0.0192], ["S", "4a", 0.379, 0.0834, 0.1315], ["S", "4a", 0.3821, 0.2493, 0.6288], ["S", "4a", 0.3887, 0.4147, 0.1263]], "relaxed_in": "AM05", "starting_structure": "a calculated one from the Materials Project"}, "notes_on_the_results": {"notes": ["Elastic constants in GPa (atoms relaxed under strains of about 1%, x along a and y in the plane of a and b): C₁₁ = 145, C₁₂ = 56.8, C₁₃ = 47.7, C₂₂ = 145, C₂₃ = 48.8, C₃₃ = 143, C₄₄ = 30.3, C₅₅ = 31.2, C₆₆ = 42.3, C₁₅ = 13.4, C₂₅ = −12.9, C₃₅ = 0.9, C₄₆ = −11.8.", "A polycrystal, by Hill's mean: bulk modulus 82.1 GPa, shear modulus 36.7 GPa, Young's modulus 95.9 GPa, Poisson's ratio 0.31."]}, "run_times": {"this_calculation": ["The learned potential PET-OMat, finite-difference Hessian to precondition DFT's relaxation, 8 runs (12 atoms): 9 to 11 s each on 4 vCPUs (AMD EPYC), summing to 80 s.", "VASP, AM05 relaxation in a fixed cell for the elastic constants, 8 runs (12 atoms, 9×9×9 k-mesh): from 11 min (3 steps) to 63 min (4 steps) on 16 vCPUs, summing to 3.7 h.", "Together these used 59 vCPU-hours."]}}